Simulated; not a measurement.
{"formula": "Rb2TlUTe4", "space_group": "P2/m", "property": "plasma frequency and Fermi velocity", "method": {"name": "r²SCAN+rVV10", "program": "The DFT code and BoltzTraP2 26.3.1", "known_error": "In our tests on 28 metals, its plasma frequencies missed the measured ones by 13% in the median and were mostly too high, most of all in the magnets Fe and FeSn, at 1.7 and 2.6 times the measured."}, "notes": ["BoltzTraP2 interpolated the bands from 259 irreducible k-points. The sums over the Fermi surface are at 300 K, without spin–orbit coupling. The plasma frequency is Drude's, unscreened. All electrons are taken to have one mean free path λ, which isn't calculated. Correlations that make electrons heavier are left out.", "In reality an actinide's 5f bands are much changed by spin–orbit coupling and by correlation, which are left out, so these figures are only a rough guide wherever those bands reach the Fermi level.", "These are the figures of the magnetic order that is given, and can change much with that order.", "The remaining notes are on the crystal's structure and ground state.", "A partly filled 5f shell has several states in r²SCAN, and a calculation can end in one that is up to 0.1 eV per atom above the lowest, with another gap and another ranking of the magnetic orders. In our tests, r²SCAN's volumes for metals with moments on uranium ran from 4% too small to 7% too large.", "DFT can miss strong correlation in the 5f bands of uranium, so the real states at the Fermi level may be quite different.", "r²SCAN+rVV10 can give a metal moments that are too large, or that the real one lacks, and can choose the wrong order."], "caution": "Some of these results are doubtful; see the notes after them.", "structure": {"cell": {"a": 8.177, "b": 4.58, "c": 8.696, "beta": 107.17}, "sites": [["Rb", "1a", 0, 0, 0], ["Rb", "1e", 0.5, 0.5, 0], ["Tl", "1f", 0, 0.5, 0.5], ["U", "1g", 0.5, 0, 0.5], ["Te", "2m", 0.2613, 0, 0.7019], ["Te", "2n", 0.285, 0.5, 0.2992]], "relaxed_in": "r²SCAN+rVV10", "starting_structure": "a calculated one from the Alexandria database"}, "values": {"plasma_frequency_eV": 1.28, "rms_fermi_velocity_1e5_m_per_s": 2.25, "resistivity_times_mean_free_path_1e-16_ohm_m2": 76.9, "lowest_plasma_frequency_eV": 0.11, "highest_plasma_frequency_eV": 1.78, "resistivity_times_mean_free_path_along_best_axis_1e-16_ohm_m2": 40.2, "resistivity_times_mean_free_path_along_worst_axis_1e-16_ohm_m2": null}, "ground_state": {"method": "r²SCAN+rVV10", "program": "dft", "energy_above_hull_meV_per_atom": 42, "magnetic_order": "antiferromagnetic", "kind_of_order_is_decided_in_this_method": false}, "notes_on_the_results": {"notes": ["The plasma frequency is 1.78 eV along a, 1.30 along b and 0.11 normal to the ab plane, with a root mean square of 1.28. On their own k-mesh, these sums have 0.48 states per eV and atom at the Fermi level.", "The resistivity times λ is 40.2 × 10⁻¹⁶ Ω m² along a, 71.5 along b and 7400 normal to the ab plane, with a harmonic mean of 76.9. A product of over 999 isn't given as a value, since it is only rough, and the k-mesh's noise can make it far too low.", "A plasma frequency under 0.2 eV may be mostly the k-mesh's noise.", "The remaining notes are on the crystal's structure and ground state.", "The ground state's moments on uranium are the spins alone, without the orbital moments that spin–orbit coupling brings. The real moments on uranium, and their order, may be quite different, and in many such metals they vanish.", "The magnetic order is undecided, since the lowest states are too close to rank with confidence."]}, "run_times": {"this_property": ["r²SCAN+rVV10 single point with band energies, 5 runs (16 atoms, 144 k-points, spin-polarised): from 2.0 min (bands at 39 k-points) to 8.0 min (bands at 259 k-points) on 16 vCPUs, summing to 23 min.", "BoltzTraP2, band interpolation and Boltzmann transport, 3 runs (16 atoms, 10 bands): from 2 s (98 irreducible k-points) to 3 s (39 irreducible k-points) on 4 vCPUs (AMD EPYC), summing to 7 s.", "Together these used 6.1 vCPU-hours."]}}